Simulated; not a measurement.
{"formula": "Cs2SrI4", "space_group": "C2/m", "property": "spin–orbit splittings at the band edges", "method": {"name": "r²SCAN with spin–orbit coupling", "program": "dft", "known_error": "In our tests on 11 semiconductors with no atom heavier than tellurium, r²SCAN's split-off energies were typically 5% under the measured ones (in Carrier and Wei, arXiv:cond-mat/0403409), while its gaps are usually too narrow, and its spin splittings have had only one test against measurement (Sakano et al., arXiv:1205.3005)."}, "notes": ["The bands, and so the gap, were made self-consistent with spin–orbit coupling, with no atom moved.", "The crystal has an inversion, which with time reversal keeps every level twofold, so no band's spins are split.", "Coordinates of k are in the reciprocal axes of the conventional cell.", "The remaining notes are on the crystal's structure and ground state.", "The gap of a halide in r²SCAN+rVV10 is typically 25 to 35% too narrow, by our tests.", "With spin–orbit coupling a gap in r²SCAN+rVV10 is usually too narrow, so it needn't be nearer the real one than the gap without."], "values": {"r²SCAN_gap_without_the_coupling_eV": 3.96, "r²SCAN_gap_with_the_coupling_eV": 3.73, "valence_top_at": "Γ", "conduction_bottom_at": "zone-boundary point k = (1, 0, 0)", "valence_spin_splitting_meV": 0, "valence_spin_splitting_coefficient_α_eV_Å": 0, "conduction_spin_splitting_meV": 0, "conduction_spin_splitting_coefficient_α_eV_Å": 0}, "structure": {"cell": {"a": 14.782, "b": 4.915, "c": 10.254, "beta": 115.59}, "sites": [["Cs", "4i", 0.3458, 0, 0.3309], ["Sr", "2a", 0, 0, 0], ["I", "4i", 0.0655, 0, 0.3467], ["I", "4i", 0.3406, 0, 0.9442]], "relaxed_in": "r²SCAN+rVV10", "starting_structure": "a calculated one from the Alexandria database"}, "ground_state": {"method": "r²SCAN+rVV10", "program": "dft", "energy_above_hull_meV_per_atom": 13, "magnetic_order": "none"}, "notes_on_the_results": {"notes": ["Without the coupling, neither edge is a threefold level that lies clear of the other bands, so no split-off energy is given."]}, "run_times": {"this_property": ["r²SCAN single point, 2 runs (7 atoms): 13 s (30 k-points) and 18 s (120 k-points) on 4 vCPUs (Intel Xeon).", "r²SCAN single point with band energies, 3 runs (7 atoms, 30 k-points): from 13 s (bands at 22 k-points) to 35 s (bands at 89 k-points) on 4 vCPUs (Intel Xeon), summing to 61 s.", "r²SCAN+SOC single point with band energies (7 atoms, 30 k-points, with a search for the band edges over many further k-points): 18 s on 16 vCPUs (Intel Xeon).", "Together these used 11 vCPU-minutes."]}}